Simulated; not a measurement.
{"formula": "Mg2TiO4", "space_group": "P4_122", "property": "point defect", "of": {"defect": "interstitial Ti"}, "method": {"name": "r²SCAN supercell at one k-point, searched from several starting structures in PBEsol, corrected for its size, and set against HSE06's band edges", "program": "VASP 6.6.1, with our DFT code for the band edges and the permittivity, and pydefect 0.10.1 for the correction", "known_error": "This sort of defect wasn't checked systematically, but donors' levels deeper than 0.1 eV were 0.4 eV from measured ones on average, and anion vacancies' 0.6 eV; formation energies were 0.5 eV off for Schottky and Frenkel pairs, nearly all in halides, and a like calculation of neutral oxygen vacancies was 0.8 eV off."}, "notes": ["Charges from +4 to 0 were calculated, in a supercell of 112 atoms whose images lie 11.9 Å apart. There, at one mean-value k-point, away from Γ, VASP relaxed 14 defect structures with PBEsol, and then, with r²SCAN, the best at each charge that the defect held. A relaxation stops, often at its first step in the second functional, once it is predicted to gain under 4 meV more in the first or 8 meV in the second, and that gain is counted. One that runs out of steps may have up to 50 meV left. The size correction (after Kumagai and Oba) uses a static permittivity of 13.0 to 18.7 by axis.", "The remaining notes are on the crystal's structure and ground state.", "In a wide-gap oxide of Ti, V, Nb, Ta, Mo or W, the gap in r²SCAN is typically 0 to 15% below the measured edge of absorption, by our tests."], "caution": "Some of these results are doubtful; see the notes after them.", "values": {"host_band_gap_eV": 5.23, "stable_charges": null, "transition_levels": [{"charges": "+4/+3", "above_valence_band_eV": 3.43, "below_conduction_band_eV": 1.8}, {"charges": "+3/+2", "above_valence_band_eV": 3.88, "below_conduction_band_eV": 1.35}, {"charges": "+2/+1", "above_valence_band_eV": null, "below_conduction_band_eV": null}], "formation_energy_with_fermi_level_at_valence_band_top_eV": {"+4": -12.7, "+3": -9.27, "+2": -5.39, "+1": null}, "formation_energy_with_fermi_level_in_mid_gap_eV": -2.23, "growth_for_these_energies": {"favours_the_defect": "most", "chemical_potentials_from_elements_at_0_K_eV": {"Ti": -0.96}, "in_equilibrium_with": ["the phases into which the crystal would decompose, in its place", "solid MgO from the Materials Project", "solid TiO from the Materials Project"]}, "opposite_growth": {"chemical_potentials_from_elements_at_0_K_eV": {"Ti": -8.06}, "in_equilibrium_with": ["the phases into which the crystal would decompose, in its place", "O₂ gas at 1000 K and 1 bar", "solid MgO from the Materials Project"], "adds_to_formation_energy_eV": 7.1}, "unpaired_electrons": {"+4": 0, "+3": 1, "+2": 2, "+1": 1}, "capture_of_a_carrier": {"charge_before": 3, "captures": "hole", "zero_phonon_line_eV": 3.43, "relaxation_energy_eV": 1.25, "mean_phonon_energy_meV": 72, "huang_rhys_factor": 17.4, "classical_barrier_to_nonradiative_capture_eV": 0.95, "emission_peak_if_radiative_eV": 2.18, "emission_width_at_300_K_eV": 0.75}}, "structure": {"cell": {"a": 5.978, "c": 8.396}, "sites": [["Mg", "4a", 0, 0.2485, 0], ["Mg", "4c", 0.2521, 0.2521, 0.375], ["Ti", "4b", 0.5, 0.2365, 0], ["O", "8d", 0.0266, 0.2627, 0.7523], ["O", "8d", 0.2607, 0.4831, 0.9834]], "relaxed_in": "r²SCAN", "starting_structure": "a calculated one from the Materials Cloud three-dimensional crystals database, as copied in the data set Massive Atomic Diversity"}, "ground_state": {"method": "r²SCAN", "program": "our DFT code", "energy_above_hull_meV_per_atom": 5, "magnetic_order": "none"}, "notes_on_the_results": {"notes": ["Aligned by the mean electrostatic potential, HSE06's valence-band top lies 0.74 eV below r²SCAN's, and its conduction-band bottom 0.54 eV above r²SCAN's, whose gap is 3.95 eV with the supercell's settings. Unless it is said below, a deep level stays put while those edges move, so its depth changes by that edge's shift.", "At a charge of +4, it has 5 O at 1.79 to 2.04 Å, and one Mg atom has moved 1.5 Å away from it. At a charge of +3, with one unpaired electron and 76% of the atoms' spin on one Ti, it has 5 O at 1.83 to 2.16 Å, and one Mg atom has moved 1.5 Å away from it. At a charge of +2, with two unpaired electrons and 69% of the atoms' spin on two Ti, it has 5 O at 1.88 to 2.12 Å, and one Mg atom has moved 1.5 Å away from it. At a charge of 0, it has 6 O at 1.96 to 2.32 Å, and 2 Mg atoms have moved 1.3 Å away from it.", "These energies put the crystal 5 meV per atom above its competing phases of other formulas, which is within the functional's error, so it is taken as level with them, which narrows the chemical potentials' range or fixes them. From its element at 0 K, whatever else that would form, it costs 0.96 eV less.", "At a charge of +3 the defect can capture a hole from the valence-band top, which frees 3.43 eV. The atoms then move, by 1.9 amu^½ Å in mass-weighted distance, and give 1.25 eV to phonons, so the emission peaks at 2.18 eV. Of that relaxation, 0.46 eV is the correction for the cell's size, mostly for the ions' polarisation beyond it. The motion and its forces are only those within the cell. By the forces that set off that motion, the phonons' mean energy is 72 meV, and so the Huang–Rhys factor is 17. That makes the band 0.71 eV wide at half its height in the cold, and 0.75 eV at 300 K. The two states' parabolas cross 0.95 eV up, which is the classical barrier to capture without light. Any error in HSE06's gap passes into these energies. Stiff modes rule the phonons' mean energy, so the Huang–Rhys factor is a lower bound. The hole is taken from its band's edge, though by this method it first traps itself in this crystal, by 0.76 eV, which would lower the zero-phonon line by as much. In our tests in GaN, this method's emission peaks were 0.15 to 0.9 eV too low.", "Where Ti has a partly filled d or f shell, its levels are less sure, since r²SCAN misplaces such a shell. No run was made at a negative charge, since the search stops where PBEsol shows no level of the defect's own for more electrons, so such a state isn't ruled out.", "The charge +1 misses being stable by 0.29 eV. But its electron is taken to move with the conduction-band bottom from r²SCAN to HSE06, which adds 0.54 eV, while those at 0 aren't, in much the same structure. So it may be stable, and its energy and levels aren't settled. Whether a charge more negative than +1 is stable isn't known, since that turns on an energy that this method can't give.", "These numbers aren't settled, and are only for information. The charges that came out stable are +4, +3, +2 and 0. With the Fermi level at the valence-band top, the formation energy came out at −0.58 eV at a charge of +1 and 3.65 eV at 0. Counted from the valence-band top, the runs put the level (+2/0) at 4.52 eV.", "O₂ is taken as no richer than at 1000 K and 1 bar, and all else is at 0 K. With the Fermi level less than 3.17 eV above the valence-band top its energy is below zero, so it would form until it had pushed the Fermi level back.", "The size correction reaches 1.9 eV, so the energy at a charge of +4 is less sure. Its structure at a charge of +1 isn't described here, and may differ by bonds that are broken or made. Each charge's spin was chosen in PBEsol, at a k-point that splits degenerate levels, so a higher one may be the true one. Only its likeliest places were calculated, so a lower one may have been missed. Only the nearest neighbours are listed, so longer bonds may be left out. In such a compound of Ti, HSE06's gap may be too wide as well as too narrow, and the levels' depths err with it. The edges' error also passes into the formation energies of charged states, and of those with a shallow or localised carrier."]}, "run_times": {"this_property": ["Our DFT code, r²SCAN single point (28 atoms, 36 k-points): 13 s on 4 vCPUs (AMD EPYC).", "Our DFT code, HSE06 single point (28 atoms, 32 k-points): 52 s on 16 vCPUs (AMD EPYC).", "Our DFT code, r²SCAN single point with band energies (28 atoms, 64 k-points, bands at 4 k-points): 22 s on 4 vCPUs (AMD EPYC).", "Our DFT code, r²SCAN DFPT Γ-point phonons, permittivity and Born charges with their ground state (28 atoms, 36 k-points, further k-points of its own for the field's response): 76 s on 16 vCPUs (AMD EPYC).", "pydefect, finite-size charge corrections, 18 runs: 2 to 3 s each on 4 vCPUs, summing to 43 s.", "Its runs, timed or not, include those on the perfect crystal, and any on an element, but not those behind its hull of competing phases."]}}